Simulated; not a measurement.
{"formula": "V7Ru", "space_group": "Im-3m", "property": "electric field gradients and quadrupole couplings", "method": {"name": "r²SCAN", "program": "dft", "known_error": "In our tests on 74 crystals, none a known magnet or with a U, 83 quadrupole couplings lay typically 10% from the measured ones, but small ones can be far off, and in four salts with nearly degenerate d orbitals Fe's Mössbauer splittings were mostly 1.6 to 3 times too large."}, "notes": ["The gradients are for atoms at rest. Vzz is the tensor's principal value of largest size. A coupling is the size of eQVzz/h, for the isotope's tabulated quadrupole moment Q (Stone, IAEA, INDC(NDS)-0833, 2021). A site's number counts its element's sites in the structure's order.", "The gradients are those of the magnetic state, whose order, uneven filling of the orbitals or slight distortion can give a site a gradient or an asymmetry that the structure's symmetry forbids. Where it makes a site's atoms differ, the largest is given. An NQR line leaves out the hyperfine field of that order, which would split it."], "caution": "The crystal's structure or ground state is in some doubt; see the notes after the results.", "structure": {"cell": {"a": 5.952}, "sites": [["V", "6b", 0, 0.5, 0.5], ["V", "8c", 0.25, 0.25, 0.25], ["Ru", "2a", 0, 0, 0]], "relaxed_in": "r²SCAN", "starting_structure": "a calculated one, made by putting other elements into a structure from the Materials Project or the Crystallography Open Database and relaxing it with the learned potential PET-OMat"}, "values": {"sites": {"V1": {"Vzz_1e21_V_per_m2": 1.59, "asymmetry": 0.0, "Vzz_axis": "along ⟨100⟩", "isotope": "51V", "quadrupole_coupling_size_MHz": 2.0, "highest_NQR_line_MHz": 0.429}, "V2": {"Vzz_1e21_V_per_m2": -0.68, "asymmetry": 0.0, "Vzz_axis": "along ⟨111⟩ (towards a neighbouring Ru)", "isotope": "51V", "quadrupole_coupling_size_MHz": 0.853, "highest_NQR_line_MHz": 0.183}, "Ru": {"Vzz_1e21_V_per_m2": 0.0}}}, "ground_state": {"method": "r²SCAN", "program": "dft", "energy_above_hull_meV_per_atom": 15, "magnetic_order": "ferromagnetic", "kind_of_order_is_decided_in_this_method": false}, "notes_on_the_results": {"notes": ["By Löwdin's projections, V1's d orbitals hold 4.04 electrons, and dxy + dx²−y² − (dxz + dyz)/2 − dz² is 0.00, with z along the axis of Vzz; V2's d orbitals hold 3.99 electrons, and dxy + dx²−y² − (dxz + dyz)/2 − dz² is +0.18, with z along the axis of Vzz. These counts move charge from anions to cations, so they compare only between sites with like neighbours, and to about 0.03 electron. A positive imbalance makes Vzz more positive, but uneven p orbitals, which aren't counted, often outweigh it.", "The remaining notes are on the crystal's structure and ground state.", "The crystal lies 15 meV per atom above another structure of this formula, one from Alexandria in space group I4/mmm.", "The magnetic order is undecided, since the lowest states are too close to rank with confidence. DFT often gives a metal weak moments that the real one lacks, so this one's may not be real."]}, "run_times": {"this_property": ["r²SCAN single point with electric field gradients (8 atoms, 16×16×16 k-mesh, spin-polarised): 36 s on 16 vCPUs (AMD EPYC).", "r²SCAN single point with electric field gradients (8 atoms, 13×13×13 k-mesh, spin-polarised): 34 s on 4 vCPUs (AMD EPYC).", "r²SCAN single point (8 atoms, 10×10×10 k-mesh, spin-polarised): 27 s on 4 vCPUs (AMD EPYC).", "Together these used 14 vCPU-minutes."]}}